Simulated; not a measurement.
{"formula": "Ba2LaCu2CoO7", "space_group": "Pmmm", "property": "orbital make-up of the electronic states", "method": {"name": "r²SCAN+U (U = 3 eV on Cu and 2.3 eV on Co), with Löwdin's projections of the states", "program": "our DFT code", "known_error": "In our tests on eleven compounds of Cr to Ni, VASP's U, which acts on other orbitals than our DFT code's, gave the d states 1 to 9 points more of the valence edge, in one made the lowest empty state another band's, and moved the d states' centre up by up to 0.4 eV and the anion's p down by up to 0.6 in the five where those were compared, while another choice of orbitals often changes a share by 10 to 60% of itself."}, "notes": ["Our DFT code projects the states on free atoms' orbitals, made orthogonal by Löwdin's method, and our own script averages over energy, so counts and shares are approximate.", "A shell's centre is the mean energy of the middle 80% of its filled states, over all its element's atoms, and its marks are the means around their 10% and 90% points. Its count includes its share of the bonds, so a formally empty shell has one too.", "What a shell has below the lowest energy that is counted, as in the 2s bands of N, O and F, is left out, so its count can be short.", "Energies are from the valence-band top, and states are counted down to −12 eV, or −17 for Ba 5p. A shell may have gaps between its marks, so its centre is a mean and needn't be a level. Weight in a distant band can pull a mark far out, and the centre too.", "The U lowers the filled states of the shell that it acts on and raises the empty ones, so these figures depend on its size.", "The shares of the highest filled and the lowest empty state are means over any states that are degenerate with them. Those within 0.3 eV can differ, since a flatter band nearby can outweigh that state.", "The rest of the states lies in shells that aren't named, such as most elements' outer s, or in no orbital, as between the atoms. Most metals' empty p shells aren't projected on, so their neighbours' counts and shares take in part of that weight.", "The empty d shell of Ba is projected on for the shares, and not for the counts.", "The d shells of Ba and La are wide enough to take in part of the neighbours' states, so their weight in the filled states can be too high.", "The f shell of La is empty in the free atom, so its count is mixed in from other states, and its weight in the filled states depends much on the projection.", "These states are calculated without spin–orbit coupling, which would split Ba 5p.", "The remaining notes are on the crystal's structure and ground state.", "In our tests on ten oxides and oxychlorides of divalent Cu, the gap in r²SCAN with a U missed measured ones by 0.4 eV on average, and was from 1.0 too narrow to 0.4 too wide.", "r²SCAN+U can choose the wrong magnetic order, or give one to a crystal that really has none.", "Where Cu is beyond divalent, the gap and the moments can be false: r²SCAN with a U gave both to LaCuO₃, whose films are paramagnetic metals (Wang et al., arXiv:2504.07369, 2025)."], "caution": "The crystal's structure or ground state is in some doubt; see the notes after the results.", "values": {"filled_shells": {"Ba 5p": {"electrons_per_atom": 5.9, "centre_eV": -10.89, "lower_mark_eV": -11.2, "upper_mark_eV": -9.8}, "La 5d": {"electrons_per_atom": 1.2, "centre_eV": -2.9, "lower_mark_eV": -5.3, "upper_mark_eV": -1.3}, "La 4f": {"electrons_per_atom": 0.3, "centre_eV": -1.66, "lower_mark_eV": -4.4, "upper_mark_eV": -0.7}, "Cu 3d": {"electrons_per_atom": 9.2, "centre_eV": -3.71, "lower_mark_eV": -5.3, "upper_mark_eV": -1.4}, "Co 3d": {"electrons_per_atom": 7.1, "centre_eV": -3.57, "lower_mark_eV": -5.6, "upper_mark_eV": -0.9}, "O 2p": {"electrons_per_atom": 5.1, "centre_eV": -2.27, "lower_mark_eV": -5.1, "upper_mark_eV": -0.6}}, "shares_within_0.3_eV_of_the_valence_band_top_percent": {"O 2p": 75, "Co 3d": 14, "Cu 3d": 6, "Ba 5d": 2, "the rest": 3}, "shares_within_0.3_eV_of_the_conduction_band_bottom_percent": {"Co 3d": 49, "O 2p": 29, "Ba 5d": 3, "Cu 3d": 3, "the rest": 16}, "shares_of_the_highest_filled_state_percent": {"O 2p": 73, "Co 3d": 23, "Ba 5d": 1, "the rest": 3}, "shares_of_the_lowest_empty_state_percent": {"Co 3d": 51, "O 2p": 24, "Ba 5d": 3, "Cu 3d": 2, "La 5d": 1, "the rest": 19}}, "structure": {"cell": {"a": 3.917, "b": 3.916, "c": 11.815}, "sites": [["Ba", "2q", 0, 0, 0.3164], ["La", "1a", 0, 0, 0], ["Cu", "2t", 0.5, 0.5, 0.1515], ["Co", "1h", 0.5, 0.5, 0.5], ["O", "1d", 0.5, 0, 0.5], ["O", "2r", 0, 0.5, 0.1346], ["O", "2s", 0.5, 0, 0.1328], ["O", "2t", 0.5, 0.5, 0.3484]], "relaxed_in": "r²SCAN+U (U = 3 eV on Cu and 2.3 eV on Co)", "starting_structure": "a calculated one from the Materials Project"}, "ground_state": {"method": "r²SCAN+U", "program": "our DFT code", "energy_above_hull_meV_per_atom": 18, "magnetic_order": "antiferromagnetic"}, "notes_on_the_results": {"notes": ["The highest energy at which Ba 5p holds most of the states is −10.46 eV, and the next band begins 3.95 eV above that.", "The remaining notes are on the crystal's structure and ground state.", "The electrons with a U may settle in several states, and this is the lowest that a search found in this cell."]}, "run_times": {"this_property": ["Our DFT code, r²SCAN+U single point with density of states, 2 runs (26 atoms, 108 k-points, 605-point k-mesh for the density of states, spin-polarised): 3.8 to 4.0 min each on 16 vCPUs (AMD EPYC).", "Of these, the runs added for the analysis of the shells (methods run: r²SCAN+U) used 63 vCPU-minutes.", "Of these, the runs added for the analysis of the band edges (methods run: r²SCAN+U) used 61 vCPU-minutes.", "A calculation may also rest on runs that weren't added for it."]}}